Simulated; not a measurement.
{"formula": "BaIrZn2In", "space_group": "P4/mmm", "property": "orbital make-up of the electronic states", "method": {"name": "r²SCAN, with Löwdin's projections of the states", "program": "our DFT code", "known_error": "In our tests on 61 crystals, our DFT code and VASP agreed within 0.05 eV on a centre and 1 point on a share nine times in ten, but another choice of orbitals often changes a share by 10 to 60% of itself, and typically moves a centre by 0.1 eV, or by 0.3 for an early metal's d and 0.7 for a metal's p."}, "notes": ["Our DFT code projects the states on free atoms' orbitals, made orthogonal by Löwdin's method, and our own script averages over energy, so counts and shares are approximate.", "A shell's centre is the mean energy of the middle 80% of its filled states, over all its element's atoms, and its marks are the means around their 10% and 90% points. Its count includes its share of the bonds, so a formally empty shell has one too.", "In our tests against measurement (in arXiv:1505.05245 and arXiv:2007.11150), r²SCAN put the d states of Zn and Cd 1.6 to 3.2 eV too high.", "Energies are from the Fermi level, and states are counted down to −12 eV, or −17 for Ba 5p, Zn 3d, In 5s and In 5p. A shell may have gaps between its marks, so its centre is a mean and needn't be a level. Weight in a distant band can pull a mark far out, and the centre too.", "Densities of states are of both spins, and are converged to about 5%, except beside narrow peaks and in dips. Those at the Fermi level are averaged over about 0.1 eV, so beside a steep edge they take in its tail.", "The rest of the states lies in shells that aren't named, such as most elements' outer s, or in no orbital, as between the atoms. Most metals' empty p shells aren't projected on, so their neighbours' counts and shares take in part of that weight.", "The empty d shell of Ba is projected on for the shares, and not for the counts.", "The d shell of Ba is wide enough to take in part of the neighbours' states, so its weight at the Fermi level can be too high.", "These states are calculated without spin–orbit coupling, which would split Ba 5p, In 5p and Ir 5d."], "structure": {"cell": {"a": 4.944, "c": 5.081}, "sites": [["Ba", "1a", 0, 0, 0], ["Ir", "1d", 0.5, 0.5, 0.5], ["Zn", "2e", 0, 0.5, 0.5], ["In", "1c", 0.5, 0.5, 0]], "relaxed_in": "r²SCAN", "starting_structure": "a calculated one from the Alexandria database"}, "values": {"filled_shells": {"Ba 5p": {"electrons_per_atom": 6.0, "centre_eV": -14.43, "lower_mark_eV": -14.6, "upper_mark_eV": -14.3}, "Ir 5d": {"electrons_per_atom": 8.4, "centre_eV": -2.79, "lower_mark_eV": -4.7, "upper_mark_eV": -1.8}, "Zn 3d": {"electrons_per_atom": 10.0, "centre_eV": -7.1, "lower_mark_eV": -7.3, "upper_mark_eV": -6.9}, "In 5s": {"electrons_per_atom": 1.5, "centre_eV": -5.84, "lower_mark_eV": -7.7, "upper_mark_eV": -3.3}, "In 5p": {"electrons_per_atom": 2.7, "centre_eV": -2.57, "lower_mark_eV": -6.5, "upper_mark_eV": -0.6}}, "states_at_the_fermi_level_per_eV_per_atom": 0.44, "mean_states_per_eV_per_atom_in_ranges_from_the_fermi_level": {"−1.5 to 0 eV": 0.32, "−0.3 to 0 eV": 0.29, "0 to 0.3 eV": 0.49, "0 to 1.5 eV": 0.44}, "shares_at_the_fermi_level_percent": {"Ba 5d": 48, "Ir 5d": 19, "In 5p": 16, "Zn 3d": 1, "the rest": 15}, "states_at_the_fermi_level_per_eV_per_atom_of_its_element": {"Ba 5d": 1.07, "Ir 5d": 0.42, "Zn 3d": 0.007, "In 5s": 0.009, "In 5p": 0.36}}, "ground_state": {"method": "r²SCAN", "program": "our DFT code", "energy_above_hull_meV_per_atom": 38, "magnetic_order": "none"}, "notes_on_the_results": {"notes": ["Within 1.5 eV of the Fermi level the density of states, per eV and atom and averaged over about 0.1 eV, is highest (0.61) at +0.35 eV. It stays above half of that from −0.13 to +0.72 eV. Within 1.5 eV of the Fermi level it is lowest (0.21) at +0.85 eV."]}, "run_times": {"this_property": ["Our DFT code, r²SCAN single point with density of states, 2 runs (5 atoms, 7×7×7 k-mesh, 13×13×13 k-mesh for the density of states): 24 to 26 s each on 4 vCPUs (AMD EPYC).", "Of these, the runs added for the analysis of the shells (methods run: r²SCAN) used 96 vCPU-seconds.", "Of these, the runs added for the analysis of the Fermi level (methods run: r²SCAN) used 1.7 vCPU-minutes.", "A calculation may also rest on runs that weren't added for it."]}}